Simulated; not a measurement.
{"formula": "Al2SiO5", "space_group": "Pnnm", "property": "effective masses", "method": {"name": "r²SCAN without spin–orbit coupling or phonons, as the bare bands' conductivity masses, averaged over each edge's carriers at 300 K", "program": "The DFT code and BoltzTraP2 26.3.1"}, "notes": ["A carrier's mass is the harmonic mean over directions.", "The distance to the next band is the least at one k-point, among the states within 0.1 eV of the edge.", "The remaining notes are on the crystal's structure and ground state.", "The gap in r²SCAN is typically 20 to 30% too narrow, by our tests."], "caution": "Some of these results are doubtful; see the notes after them.", "values": {"electron_mass_mₑ": 0.47, "electron_masses_by_direction_mₑ": {"along a": 0.46, "along c": 0.47, "along b": 0.49}, "electron_density_of_states_mass_mₑ": 0.47, "effective_density_of_conduction_states_at_300_K_per_cm3": 8e+18, "conduction_bottom_at": "Γ", "distance_to_the_next_conduction_band_eV": 1.9, "hole_mass_mₑ": 4.1, "hole_masses_by_direction_mₑ": {"along b": 2.4, "along a": 4.1, "along c": 12}, "hole_density_of_states_mass_mₑ": 4.3, "effective_density_of_valence_states_at_300_K_per_cm3": 2.3e+20, "valence_top_at": "Γ", "distance_to_the_next_valence_band_eV": 0.05}, "structure": {"cell": {"a": 7.791, "b": 7.897, "c": 5.558}, "sites": [["Al", "4e", 0, 0, 0.2418], ["Al", "4g", 0.1297, 0.3612, 0], ["Si", "4g", 0.2462, 0.7484, 0], ["O", "4g", 0.0773, 0.1371, 0], ["O", "4g", 0.1029, 0.5999, 0], ["O", "4g", 0.4247, 0.6376, 0], ["O", "8h", 0.2298, 0.8666, 0.2396]], "relaxed_in": "r²SCAN", "starting_structure": "a measured one from the Crystallography Open Database"}, "ground_state": {"method": "r²SCAN", "program": "dft", "energy_above_hull_meV_per_atom": 0, "magnetic_order": "none"}, "notes_on_the_results": {"on_the_method": {"known_error": "We have no test on bands as narrow as its holes', whose masses depend strongly on the functional, and whose real carriers often hop as small polarons, while in our tests the electrons' masses of 12 semiconductors were 8% off HSE06's."}}, "run_times": {"this_property": ["r²SCAN single point with band energies, 5 runs (32 atoms, 24 k-points): from 6 s (bands at 39 k-points) to 66 s (bands at 320 k-points) on 16 vCPUs (AMD EPYC), summing to 2.6 min.", "r²SCAN single point with band energies (32 atoms, 24 k-points, bands at 4 k-points): 16 s on 4 vCPUs (Intel Xeon).", "BoltzTraP2, band interpolation and Boltzmann transport (32 atoms, 7 bands, 454 irreducible k-points): 12 s on 4 vCPUs (AMD EPYC).", "Together these used 43 vCPU-minutes."]}}